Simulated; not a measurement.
{"formula": "Ga3AsTe3", "space_group": "Cm", "property": "band gap", "method": {"name": "HSE06, without phonons or spin–orbit coupling, but for the values that name the coupling", "program": "dft", "known_error": "In our tests on 27 semiconductors to which it gave under 1 eV, HSE06 missed the measured gap by 0.2 eV on average."}, "notes": ["The change that spin–orbit coupling makes to the gap is from HSE06 made self-consistent with it.", "In our tests on 16 gaps under 4 eV, HSE06 with the coupling was 0.2 eV narrower than measured on average, and it can be 1 eV narrower in an ionic crystal."], "caution": "Some of these results are doubtful; see the notes after them.", "values": {"band_gap_eV": 0.4, "gap_type": "direct", "valence_top_at": "Γ", "conduction_bottom_at": "Γ", "least_direct_gap_eV": 0.4, "band_gap_with_spin_orbit_eV": 0.31, "least_direct_gap_with_spin_orbit_eV": 0.31}, "structure": {"cell": {"a": 13.666, "b": 4.096, "c": 7.171, "beta": 99.14}, "sites": [["Ga", "2a", 0, 0, 0], ["Ga", "2a", 0.2459, 0, 0.7782], ["Ga", "2a", 0.4976, 0, 0.5314], ["As", "2a", 0.4303, 0, 0.8297], ["Te", "2a", 0.1881, 0, 0.0973], ["Te", "2a", 0.6909, 0, 0.5482], ["Te", "2a", 0.9202, 0, 0.3224]], "relaxed_in": "r²SCAN+rVV10", "starting_structure": "a calculated one from the Materials Project"}, "ground_state": {"method": "r²SCAN+rVV10", "program": "dft", "energy_above_hull_meV_per_atom": 22, "band_gap_eV": 0.0, "band_gap_with_spin_orbit_eV": 0.0, "magnetic_order": "none"}, "notes_on_the_results": {"notes": ["In so narrow a gap the coupling may have inverted the bands, which this calculation doesn't check.", "The remaining notes are on the crystal's structure and ground state.", "Another structure of this formula, one from the Materials Project in space group Pmn2_1, lies 5 meV per atom below the crystal.", "The ground state's bands, in r²SCAN+rVV10, touch or overlap only slightly, and that functional can close a real gap."]}, "run_times": {"this_property": ["HSE06 single point with band energies, 4 runs (7 atoms): from 19 s (48 k-points, bands at 1 k-point) to 54 s (80 k-points, bands at 5 k-points) on 16 vCPUs (AMD EPYC), summing to 2.4 min.", "HSE06+SOC single point (7 atoms, 48 k-points): 78 s on 16 vCPUs (AMD EPYC).", "HSE06+SOC single point with band energies, 2 runs (7 atoms, 48 k-points, bands at 5 k-points): 3.0 to 5.0 min each on 16 vCPUs (AMD EPYC).", "Together these used 3.1 vCPU-hours."]}}